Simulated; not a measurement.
{"formula": "C10H16N6NiO6", "space_group": "P2_1/c", "property": "electric field gradients and quadrupole couplings", "method": {"name": "r²SCAN+rVV10", "program": "our DFT code", "known_error": "In our tests on 74 crystals, none a known magnet or with a U, 83 quadrupole couplings lay typically 10% from the measured ones, but small ones can be far off, and in four salts with nearly degenerate d orbitals Fe's Mössbauer splittings were mostly 1.6 to 3 times too large."}, "notes": ["The gradients are for atoms at rest. Vzz is the tensor's principal value of largest size. A coupling is the size of eQVzz/h, for the isotope's tabulated quadrupole moment Q (Stone, IAEA, INDC(NDS)-0833, 2021). A site's number counts its element's sites in the structure's order.", "The gradient at Ni is less sure than the known error says. In our repeats of gradients over 0.3 × 10²¹ V/m² that passed our other checks, our DFT code's and VASP's sizes differed by over a quarter at 17 of 48 sites of Ni and 12 of 44 of Ir, against 4% of all others.", "The gradients are those of the magnetic state, whose order, uneven filling of the orbitals or slight distortion can give a site a gradient or an asymmetry that the structure's symmetry forbids. Where it makes a site's atoms differ, the largest is given. An NQR line leaves out the hyperfine field of that order, which would split it.", "Our tests had no ²H, and no ¹⁴N in a molecule. Where water or a CH₃, NH₃ or NH₄ group turns, a measured coupling is an average, and can be far smaller.", "The remaining notes are on the crystal's structure and ground state.", "Without a U, the gap in r²SCAN+rVV10 of a compound with moments on an open d shell can be several times too narrow.", "r²SCAN+rVV10 can choose the wrong magnetic order, or give one to a crystal that really has none."], "caution": "Some of these results are doubtful; see the notes after them.", "values": {"sites": {"Ni": {"Vzz_1e21_V_per_m2": 9.64, "asymmetry": 0.4, "isotope": "61Ni", "quadrupole_coupling_size_MHz": 37.8, "highest_NQR_line_MHz": 19.4}, "C1": {"Vzz_1e21_V_per_m2": 1.68, "asymmetry": 0.68}, "C2": {"Vzz_1e21_V_per_m2": -3.34, "asymmetry": 0.02}, "C3": {"Vzz_1e21_V_per_m2": -2.95, "asymmetry": 0.54}, "C4": {"Vzz_1e21_V_per_m2": 4.71, "asymmetry": 0.03}, "C5": {"Vzz_1e21_V_per_m2": 5.36, "asymmetry": 0.14}, "O1": {"Vzz_1e21_V_per_m2": 15.9, "asymmetry": 0.5, "isotope": "17O", "quadrupole_coupling_size_MHz": 9.83, "highest_NQR_line_MHz": 2.82}, "O2": {"Vzz_1e21_V_per_m2": -14.9, "asymmetry": 0.91, "isotope": "17O", "quadrupole_coupling_size_MHz": 9.2, "highest_NQR_line_MHz": 2.47}, "O3": {"Vzz_1e21_V_per_m2": -20.4, "asymmetry": 0.9, "isotope": "17O", "quadrupole_coupling_size_MHz": 12.6, "highest_NQR_line_MHz": 3.39}, "N1": {"Vzz_1e21_V_per_m2": -9.59, "asymmetry": 0.11, "Vzz_axis": "at 70° to its shortest bond (to O)", "isotope": "14N", "quadrupole_coupling_size_MHz": 4.74, "highest_NQR_line_MHz": 3.68}, "N2": {"Vzz_1e21_V_per_m2": 4.0, "asymmetry": 0.71, "Vzz_axis": "at 35° to the line to its nearest atom, an H", "isotope": "14N", "quadrupole_coupling_size_MHz": 1.98, "highest_NQR_line_MHz": 1.83}, "N3": {"Vzz_1e21_V_per_m2": -8.08, "asymmetry": 0.23, "Vzz_axis": "towards a neighbouring C", "isotope": "14N", "quadrupole_coupling_size_MHz": 3.99, "highest_NQR_line_MHz": 3.23}, "H1": {"Vzz_1e21_V_per_m2": 2.69, "asymmetry": 0.1, "isotope": "2H", "quadrupole_coupling_size_MHz": 0.186, "highest_NQR_line_MHz": 0.144}, "H2": {"Vzz_1e21_V_per_m2": 2.72, "asymmetry": 0.09, "isotope": "2H", "quadrupole_coupling_size_MHz": 0.188, "highest_NQR_line_MHz": 0.145}, "H3": {"Vzz_1e21_V_per_m2": 3.52, "asymmetry": 0.08, "isotope": "2H", "quadrupole_coupling_size_MHz": 0.243, "highest_NQR_line_MHz": 0.187}, "H4": {"Vzz_1e21_V_per_m2": 2.72, "asymmetry": 0.08, "isotope": "2H", "quadrupole_coupling_size_MHz": 0.188, "highest_NQR_line_MHz": 0.145}, "H5": {"Vzz_1e21_V_per_m2": 2.66, "asymmetry": 0.1, "isotope": "2H", "quadrupole_coupling_size_MHz": 0.184, "highest_NQR_line_MHz": 0.143}, "H6": {"Vzz_1e21_V_per_m2": 2.91, "asymmetry": 0.16, "isotope": "2H", "quadrupole_coupling_size_MHz": 0.201, "highest_NQR_line_MHz": 0.159}, "H7": {"Vzz_1e21_V_per_m2": 2.73, "asymmetry": 0.08, "isotope": "2H", "quadrupole_coupling_size_MHz": 0.188, "highest_NQR_line_MHz": 0.145}, "H8": {"Vzz_1e21_V_per_m2": 2.65, "asymmetry": 0.1, "isotope": "2H", "quadrupole_coupling_size_MHz": 0.183, "highest_NQR_line_MHz": 0.142}}}, "structure": {"cell": {"a": 5.242, "b": 15.88, "c": 8.907, "beta": 99.46}, "sites": [["Ni", "2a", 0, 0, 0], ["C", "4e", 0.0489, 0.1772, 0.031], ["C", "4e", 0.1257, 0.2382, 0.5206], ["C", "4e", 0.1381, 0.6504, 0.374], ["C", "4e", 0.2683, 0.5455, 0.826], ["C", "4e", 0.4113, 0.6902, 0.2018], ["O", "4e", 0.24, 0.7133, 0.3061], ["O", "4e", 0.3196, 0.5193, 0.6789], ["O", "4e", 0.333, 0.1311, 0.8861], ["N", "4e", 0.1548, 0.115, 0.9622], ["N", "4e", 0.1838, 0.5713, 0.3641], ["N", "4e", 0.1891, 0.1691, 0.5077], ["H", "4e", 0.1262, 0.5963, 0.8148], ["H", "4e", 0.193, 0.0088, 0.3792], ["H", "4e", 0.3247, 0.555, 0.3038], ["H", "4e", 0.304, 0.6556, 0.1059], ["H", "4e", 0.4481, 0.567, 0.8948], ["H", "4e", 0.4462, 0.5593, 0.6475], ["H", "4e", 0.4296, 0.1518, 0.2412], ["H", "4e", 0.485, 0.7491, 0.1643]], "relaxed_in": "r²SCAN+rVV10", "starting_structure": "a measured one from the Crystallography Open Database"}, "ground_state": {"method": "r²SCAN+rVV10", "program": "our DFT code", "energy_above_hull_meV_per_atom": 352, "magnetic_order": "ferromagnetic", "kind_of_order_is_decided_in_this_method": false}, "notes_on_the_results": {"notes": ["By Löwdin's projections, N1's p orbital along the axis of Vzz holds 1.49 electrons, and the two across it 1.05 each on average; N2's p orbital along the axis of Vzz holds 1.23 electrons, and the two across it 1.49 each on average; N3's p orbital along the axis of Vzz holds 1.49 electrons, and the two across it 1.11 each on average. These counts move charge from anions to cations, so they compare only between sites with like neighbours, and to about 0.03 electron. In our tests such counts followed large changes of a gradient, but not always those of about 10%.", "Where the asymmetry is near 1, Vzz's sign and axis say little.", "The remaining notes are on the crystal's structure and ground state.", "The magnetic order is undecided, since the lowest states are too close to rank with confidence."]}, "run_times": {"this_property": ["Our DFT code, r²SCAN+rVV10 single point with electric field gradients (78 atoms, 64 k-points, spin-polarised): 84 s on 16 vCPUs (AMD EPYC).", "Our DFT code, r²SCAN+rVV10 single point (78 atoms, 64 k-points, spin-polarised): 2.3 min on 16 vCPUs (Intel Xeon).", "Together these used 60 vCPU-minutes."]}}